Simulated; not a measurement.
{"formula": "K2AgSrCl5", "space_group": "Cmc2_1", "property": "orbital make-up of the electronic states", "method": {"name": "r²SCAN+rVV10, with Löwdin's projections of the states", "program": "our DFT code", "known_error": "In our tests on 61 crystals, our DFT code and VASP agreed within 0.05 eV on a centre and 1 point on a share nine times in ten, but another choice of orbitals often changes a share by 10 to 60% of itself, and typically moves a centre by 0.1 eV, or by 0.3 for an early metal's d and 0.7 for a metal's p."}, "notes": ["Our DFT code projects the states on free atoms' orbitals, made orthogonal by Löwdin's method, and our own script averages over energy, so counts and shares are approximate.", "A shell's centre is the mean energy of the middle 80% of its filled states, over all its element's atoms, and its marks are the means around their 10% and 90% points. Its count includes its share of the bonds, so a formally empty shell has one too.", "Energies are from the valence-band top, and states are counted down to −12 eV, or −17 for K 3p and Cl 3p. A shell may have gaps between its marks, so its centre is a mean and needn't be a level. Weight in a distant band can pull a mark far out, and the centre too.", "The shares of the highest filled and the lowest empty state are means over any states that are degenerate with them. Those within 0.3 eV can differ, since a flatter band nearby can outweigh that state.", "The empty d shell of Sr is projected on for the shares, and not for the counts.", "The d shell of Sr is wide enough to take in part of the neighbours' states, so its weight in the filled states can be too high.", "The remaining notes are on the crystal's structure and ground state.", "r²SCAN+rVV10 puts Cu's and Ag's filled d levels too high, so such a compound's gap is typically 1 to 2 eV too narrow, and can close."], "caution": "Some of these results are doubtful; see the notes after them.", "values": {"filled_shells": {"K 3p": {"electrons_per_atom": 6.0, "centre_eV": -12.37, "lower_mark_eV": -12.4, "upper_mark_eV": -12.3}, "Ag 4d": {"electrons_per_atom": 9.9, "centre_eV": -1.8, "lower_mark_eV": -3.4, "upper_mark_eV": -0.5}, "Cl 3p": {"electrons_per_atom": 5.7, "centre_eV": -2.38, "lower_mark_eV": -3.5, "upper_mark_eV": -1.1}}, "shares_within_0.3_eV_of_the_valence_band_top_percent": {"Ag 4d": 49, "Cl 3p": 49, "the rest": 2}, "shares_within_0.3_eV_of_the_conduction_band_bottom_percent": {"Cl 3p": 9, "Sr 4d": 1, "the rest": 90}, "shares_of_the_highest_filled_state_percent": {"Cl 3p": 50, "Ag 4d": 49, "the rest": 1}, "shares_of_the_lowest_empty_state_percent": {"Cl 3p": 6, "Sr 4d": 1, "the rest": 93}}, "structure": {"cell": {"a": 4.28, "b": 17.983, "c": 12.87}, "sites": [["K", "4a", 0, 0.1083, 0], ["K", "4a", 0, 0.1236, 0.3797], ["Ag", "4a", 0, 0.4805, 0.2235], ["Sr", "4a", 0, 0.206, 0.6781], ["Cl", "4a", 0, 0.0509, 0.6268], ["Cl", "4a", 0, 0.2869, 0.0271], ["Cl", "4a", 0, 0.305, 0.3272], ["Cl", "4a", 0, 0.3643, 0.6857], ["Cl", "4a", 0, 0.499, 0.9148]], "relaxed_in": "r²SCAN+rVV10", "starting_structure": "a calculated one from the Alexandria database"}, "ground_state": {"method": "r²SCAN+rVV10", "program": "our DFT code", "energy_above_hull_meV_per_atom": 27, "magnetic_order": "none"}, "notes_on_the_results": {"notes": ["The highest energy at which K 3p holds most of the states is −12.21 eV, and the next band begins 8.00 eV above that.", "The rest of the states lies in shells that aren't named, such as most elements' outer s, or in no orbital, as between the atoms. At the conduction-band bottom it is so large that the named shells are a poor description. Most metals' empty p shells aren't projected on, so their neighbours' counts and shares take in part of that weight."]}, "run_times": {"this_property": ["Our DFT code, r²SCAN+rVV10 single point with density of states, 2 runs (18 atoms, 108 k-points, 845-point k-mesh for the density of states): 1.8 to 2.5 min each on 16 vCPUs (Intel Xeon).", "Of these, the runs added for the analysis of the shells (methods run: r²SCAN+rVV10) used 28 vCPU-minutes.", "Of these, the runs added for the analysis of the band edges (methods run: r²SCAN+rVV10) used 41 vCPU-minutes.", "A calculation may also rest on runs that weren't added for it."]}}